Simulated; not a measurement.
{"formula": "Rh3Cu7", "space_group": "C2/m", "property": "plasma frequency and Fermi velocity", "method": {"name": "r²SCAN", "program": "The DFT code and BoltzTraP2 26.3.1", "known_error": "In our tests on 28 metals, its plasma frequencies missed the measured ones by 13% in the median and were mostly too high, most of all in the magnets Fe and FeSn, at 1.7 and 2.6 times the measured."}, "notes": ["The sums over the Fermi surface are at 300 K, without spin–orbit coupling. The plasma frequency is Drude's, unscreened. All electrons are taken to have one mean free path λ, which isn't calculated. Correlations that make electrons heavier are left out."], "caution": "Some of these results are doubtful; see the notes after them.", "structure": {"cell": {"a": 13.194, "b": 3.668, "c": 5.175, "beta": 101.63}, "sites": [["Rh", "2a", 0, 0, 0], ["Rh", "4i", 0.1976, 0, 0.6007], ["Cu", "2c", 0, 0, 0.5], ["Cu", "4i", 0.1996, 0, 0.0977], ["Cu", "4i", 0.3998, 0, 0.1944], ["Cu", "4i", 0.4017, 0, 0.6975]], "relaxed_in": "r²SCAN", "starting_structure": "a calculated one from the Alexandria database"}, "values": {"plasma_frequency_eV": 3.75, "rms_fermi_velocity_1e5_m_per_s": 2.59, "resistivity_times_mean_free_path_1e-16_ohm_m2": 10.5, "lowest_plasma_frequency_eV": 3.02, "highest_plasma_frequency_eV": 4.09, "resistivity_times_mean_free_path_along_best_axis_1e-16_ohm_m2": 8.87, "resistivity_times_mean_free_path_along_worst_axis_1e-16_ohm_m2": 14.7}, "ground_state": {"method": "r²SCAN", "program": "dft", "energy_above_hull_meV_per_atom": 55, "magnetic_order": "none"}, "notes_on_the_results": {"notes": ["The plasma frequency is 4.09 eV along b, 4.03 at 11° from c and 3.02 at 11° from the normal to the bc plane, with a root mean square of 3.75. On their own k-mesh, these sums have 0.98 states per eV and atom at the Fermi level.", "The resistivity times λ is 8.87 × 10⁻¹⁶ Ω m² along b, 9.43 at 2° from c and 14.7 at 2° from the normal to the bc plane, with a harmonic mean of 10.5.", "A check of the slopes at some points suggests that the interpolation makes the plasma frequency about 4% too low."]}, "run_times": {"this_property": ["r²SCAN single point with band energies, 26 runs (10 atoms, 405 k-points): from 18 s (bands at 754 k-points) to 57 s (bands at 796 k-points) on 16 vCPUs, summing to 13 min.", "BoltzTraP2, band interpolation and Boltzmann transport, 3 runs (10 atoms): from 6 s (10 bands, 181 irreducible k-points) to 12 s (11 bands, 1,318 irreducible k-points) on 4 vCPUs (AMD EPYC), summing to 25 s.", "BoltzTraP2, band interpolation and Boltzmann transport, 2 runs (10 atoms, 11 bands): 46 s (3,774 irreducible k-points) and 7.3 min (10,352 irreducible k-points) on 32 vCPUs (AMD EPYC).", "Together these used 7.7 vCPU-hours."]}}